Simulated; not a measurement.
{"formula": "SrInAlTe4", "space_group": "P4/nbm", "property": "lattice thermal conductivity", "of": {"temperature_K": 600}, "method": {"name": "the phonons' Boltzmann equation with three-phonon, four-phonon and isotope scattering, and wave-like tunnelling between branches, on forces from r²SCAN+rVV10", "program": "The DFT code, phono3py 4.13 and FourPhonon 1.3, with our own scripts for the force constants", "known_error": "In our test of r²SCAN near 300 K on 44 crystals that are bonded in three dimensions, it lay typically 13% above single crystals' measured values and 50% above polycrystals', and one in ten was off by a factor of 2."}, "notes": ["The crystal is taken as perfectly ordered, and any mixing of its elements on one kind of site, as in a solid solution, would usually lower the conductivity, and greatly if their masses differ widely.", "The conductivity is a mean over directions, for the perfect lattice as it is at 0 K, whether or not that survives to this temperature.", "The force constants were fitted to the forces in 72 randomly displaced supercells, with Born charges found by perturbation theory with r²SCAN.", "The strongest bonds set the cubic forces' share, which says little of a loosely held atom.", "The carriers' medians are weighted by the heat that each mode carries, and that of the free path needn't be the product of the other two. These medians follow whichever modes still carry the heat, so more scattering can raise them.", "Branches are counted from the lowest at each wavevector.", "The phonons' mesh has 729 wavevectors, and a listed mode's share of the heat is that of all its equivalent wavevectors together. The modes nearest Γ also stand for the longer waves that the mesh misses, so their shares, and those of the lowest frequencies, depend on the mesh.", "Tunnelling between branches is in the conductivity, and is left out of the shares of the heat and of the medians.", "Wavevectors q are in the reciprocal axes of the conventional cell.", "The values leave out spin–orbit coupling.", "The remaining notes are on the crystal's structure and ground state.", "Without spin–orbit coupling, a narrow gap in r²SCAN+rVV10 of a compound of Sb, Te, Hg or Tl can be too wide as well as too narrow.", "With spin–orbit coupling a gap in r²SCAN+rVV10 is usually too narrow, so it needn't be nearer the real one than the gap without."], "values": {"conductivity_W_per_m_K": 0.89, "conductivity_by_axis_W_per_m_K": {"a": 0.73, "b": 0.73, "c": 1.2}, "isotopically_pure_conductivity_W_per_m_K": 0.9, "conductivity_in_100_nm_grains_W_per_m_K": 0.71, "conductivity_by_axis_within_one_100_nm_grain_W_per_m_K": {"a": 0.6, "b": 0.6, "c": 0.93}, "frequency_below_which_heat_is_carried_in_100_nm_grains_cm-1": {"50%": 36, "90%": 78}, "percent_of_heat_by_the_lowest_three_branches_in_100_nm_grains": 61, "lattice_thermal_diffusivity_mm2_per_s": 0.76, "isochoric_heat_capacity_MJ_per_m3_K": 1.18, "heat_carriers": {"median_free_path_nm": 16, "median_speed_km_per_s": 1.6, "median_lifetime_ps": 8.6, "percent_of_heat_capacity_that_carries_half_the_heat": 1.1}, "frequency_below_which_heat_is_carried_cm-1": {"50%": 30, "90%": 71}, "percent_of_heat_by_frequency_cm-1": {"0 to 10": 8, "10 to 20": 21, "20 to 30": 22, "30 to 40": 17, "40 to 50": 10, "50 to 60": 8, "60 to 70": 4, "70 to 80": 4, "80 to 90": 2, "90 to 100": 2, "over 100": 4}, "percent_of_heat_by_branch": {"1": 19, "2": 22, "3": 27, "4": 5, "5": 3, "6": 2, "7 to 42": 22}, "modes_that_carry_the_most_heat": [{"branch": 3, "at": "q = (0, 0, 1/9)", "equivalent_wavevectors": 2, "frequency_cm-1": 19, "speed_km_per_s": 3.6, "lifetime_ps": 61, "percent_of_heat": 4.9}, {"branch": 3, "at": "q = (1/9, 0, 1/9)", "equivalent_wavevectors": 8, "frequency_cm-1": 22, "speed_km_per_s": 3.2, "lifetime_ps": 24, "percent_of_heat": 4.7}, {"branch": 1, "at": "q = (1/9, 0, 0)", "equivalent_wavevectors": 4, "frequency_cm-1": 7, "speed_km_per_s": 1.7, "lifetime_ps": 120, "percent_of_heat": 3.2}, {"branch": 2, "at": "q = (1/9, 0, 1/9)", "equivalent_wavevectors": 8, "frequency_cm-1": 13, "speed_km_per_s": 1.9, "lifetime_ps": 31, "percent_of_heat": 2.1}, {"branch": 3, "at": "q = (1/9, 0, 0)", "equivalent_wavevectors": 4, "frequency_cm-1": 13, "speed_km_per_s": 2.8, "lifetime_ps": 26, "percent_of_heat": 2.0}, {"branch": 3, "at": "q = (1/9, 1/9, 1/9)", "equivalent_wavevectors": 8, "frequency_cm-1": 25, "speed_km_per_s": 2.9, "lifetime_ps": 14, "percent_of_heat": 2.0}, {"branch": 2, "at": "q = (1/9, 1/9, 1/9)", "equivalent_wavevectors": 8, "frequency_cm-1": 16, "speed_km_per_s": 1.9, "lifetime_ps": 31, "percent_of_heat": 1.9}, {"branch": 3, "at": "q = (1/9, 0, 2/9)", "equivalent_wavevectors": 8, "frequency_cm-1": 38, "speed_km_per_s": 3.0, "lifetime_ps": 13, "percent_of_heat": 1.7}], "heat_capacity_weighted_anharmonic_linewidth_percent_of_frequency": 3.6, "cubic_forces_at_classical_thermal_displacements_percent_of_harmonic": 27, "four_phonon_percent_of_heat_carrying_phonons_scattering": 14, "tunnelling_percent_of_conductivity": 10}, "structure": {"origin_choice": 2, "cell": {"a": 8.339, "c": 7.005}, "sites": [["Sr", "2a", 0.25, 0.25, 0], ["In", "2d", 0.75, 0.25, 0.5], ["Al", "2c", 0.75, 0.25, 0], ["Te", "8m", 0.073, 0.927, 0.2329]], "relaxed_in": "r²SCAN+rVV10", "starting_structure": "a calculated one, made by putting other elements into a structure from the Materials Project or the Crystallography Open Database and relaxing it with the learned potential PET-OMat"}, "ground_state": {"method": "r²SCAN+rVV10", "program": "dft", "energy_above_hull_meV_per_atom": 0, "magnetic_order": "none"}, "notes_on_the_results": {"notes": ["The conductivity would be 19% higher without four-phonon scattering, and 1% lower in the relaxation-time approximation.", "Our own correction for the longest sound waves, which phono3py's mesh samples poorly, gives 11% of the conductivity.", "The grains' walls are taken to scatter every phonon. The conductivity in grains includes 0.09 W/(m K) of tunnelling, which was calculated again with the walls' scattering added to the modes' widths. The values by axis within one grain include tunnelling.", "Tunnelling isn't calculated again for the mean values without four-phonon scattering and with one isotope of each element, but is held at 0.09 W/(m K).", "By the fitted force constants, the lowest optical mode at Γ is 42 cm⁻¹, with 52% of its kinetic energy on Sr and 48% on Te; and the lowest mode of the waves that double the cell, at Z, is 29 cm⁻¹, moving the atoms mostly perpendicular to c, with 73% of its kinetic energy on Te and 20% on Sr. Under 40 cm⁻¹ the fit can be off by tens of cm⁻¹, and can hide a weak instability. A mode can be low because its atoms are heavy, so these shares needn't show which atom is held most loosely.", "A separate calculation of its harmonic spectrum, by frozen waves, found no imaginary mode at its own wavevectors."]}, "run_times": {"this_property": ["Drawing of randomly displaced supercells: 2 s on 4 vCPUs (AMD EPYC).", "r²SCAN+rVV10 single point, 76 runs: from 10 s (42 atoms, 6 k-points) to 44 s (70 atoms, 2×2×2 k-mesh) on 16 vCPUs, summing to 27 min.", "r²SCAN DFPT permittivity and Born charges with their ground state (14 atoms, 54 k-points, further k-points of its own for the field's response): 88 s on 16 vCPUs (AMD EPYC).", "phono3py and FourPhonon, phonon Boltzmann transport with three-phonon scattering and randomly sampled four-phonon processes, after a fit of force constants to given forces (14 atoms, 729 three-phonon q-points): 4.3 min on 16 vCPUs (AMD EPYC).", "Together these used 8.7 vCPU-hours."]}}